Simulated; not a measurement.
{"formula": "Rb2PbSb2", "space_group": "C2/m", "property": "electric field gradients and quadrupole couplings", "method": {"name": "r²SCAN+rVV10", "program": "dft", "known_error": "In our tests on 74 crystals, 83 quadrupole couplings of various elements lay typically 10% from the measured ones, and within 25% four times in five, though small ones can be far off."}, "notes": ["The gradients are for atoms at rest. Vzz is the tensor's principal value of largest size. A coupling is the size of eQVzz/h, for the isotope's tabulated quadrupole moment Q (Stone, IAEA, INDC(NDS)-0833, 2021). A site's number counts its element's sites in the structure's order.", "Spin–orbit coupling is left out, which can move the gradients at and beside Pb and Sb. In our tests it moved some heavy elements' by next to nothing, and Bi's in Bi₂Se₃ by over half.", "We haven't compared a gradient at Pb with measurement, so the known error doesn't cover it.", "The remaining notes are on the crystal's structure and ground state.", "The ground state's two gaps alone don't show whether spin–orbit coupling has inverted the bands.", "Without spin–orbit coupling, the gap in r²SCAN+rVV10 of a compound of Pb, Bi or Po can be far wider than the real one, as it is in PbTe and Bi₂Te₃."], "caution": "Some of these results are doubtful; see the notes after them.", "values": {"sites": {"Rb1": {"Vzz_1e21_V_per_m2": -3.66, "asymmetry": 0.94, "isotope": "87Rb", "quadrupole_coupling_size_MHz": 11.8, "highest_NQR_line_MHz": 6.72}, "Rb2": {"Vzz_1e21_V_per_m2": 1.2, "asymmetry": 0.34, "isotope": "87Rb", "quadrupole_coupling_size_MHz": 3.87, "highest_NQR_line_MHz": 1.97}, "Pb": {"Vzz_1e21_V_per_m2": 14.8, "asymmetry": 0.78}, "Sb1": {"Vzz_1e21_V_per_m2": 22.3, "asymmetry": 0.41, "Vzz_axis": "at 12° to its shortest bond (to Sb)", "isotope": "121Sb", "quadrupole_coupling_size_MHz": 293, "highest_NQR_line_MHz": 85.3}, "Sb2": {"Vzz_1e21_V_per_m2": -34.0, "asymmetry": 0.92, "Vzz_axis": "along b", "isotope": "121Sb", "quadrupole_coupling_size_MHz": 447, "highest_NQR_line_MHz": 120}}}, "structure": {"cell": {"a": 12.748, "b": 5.859, "c": 11.715, "beta": 118.32}, "sites": [["Rb", "4i", 0.0111, 0, 0.1814], ["Rb", "4i", 0.1756, 0, 0.5977], ["Pb", "4i", 0.2866, 0, 0.146], ["Sb", "4i", 0.3698, 0, 0.943], ["Sb", "4i", 0.4749, 0, 0.6076]], "relaxed_in": "r²SCAN+rVV10", "starting_structure": "a calculated one from the Alexandria database"}, "ground_state": {"method": "r²SCAN+rVV10", "program": "dft", "energy_above_hull_meV_per_atom": 36, "magnetic_order": "none"}, "notes_on_the_results": {"notes": ["By Löwdin's projections, Sb1's p orbital along the axis of Vzz holds 1.01 electrons, and the two across it 1.30 each on average; Sb2's p orbital along the axis of Vzz holds 1.67 electrons, and the two across it 1.15 each on average. These counts move charge from anions to cations, so they compare only between sites with like neighbours, and to about 0.03 electron. In our tests such counts followed large changes of a gradient, but not always those of about 10%.", "Where the asymmetry is near 1, Vzz's sign and axis say little."]}, "run_times": {"this_property": ["r²SCAN+rVV10 single point with electric field gradients, 2 runs (10 atoms): 33 s (1,152 k-points) and 36 s (540 k-points) on 16 vCPUs.", "r²SCAN+rVV10 single point (10 atoms, 240 k-points): 23 s on 16 vCPUs (Intel Xeon).", "Together these used 25 vCPU-minutes."]}}